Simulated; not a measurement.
{"formula": "LaCrGe3", "space_group": "P6_3/mmc", "property": "optical response and colour of a metal", "method": {"name": "r²SCAN", "program": "dft", "known_error": "In our tests on 21 metals, its reflectance near 633 nm missed the measured one by 4 percentage points in the median, but by 19 to 28 in copper, TiN and AuAl₂, and in an earlier test by 38 in VN."}, "notes": ["The spectrum is that of independent particles, without local fields or spin–orbit coupling. The free electrons' damping isn't calculated, but taken as 0.1 eV. The transitions between bands are smeared by 0.1 eV, and their lifetimes, which would smooth peaks and dips, are left out.", "A reflectance is a flat surface's at normal incidence, and the colour is that of its mirror reflection in daylight. They and ε are means over polarisations. The film is free-standing and has that mean ε, and the sunlight is AM1.5G. The sphere is far smaller than the wavelength, and a value for a range is a mean over photon energy.", "The lowest plasmon is taken as the first energy at which ε₁ rises through zero with an ε₂ under 2, or under 5 if that zero is sharp. The strongest peak of energy loss can lie far higher. Over 8 eV ε₁ often grazes zero, so the plasmon can be many eV wide, and another zero could have counted. Its energy hasn't been tested against measurement.", "The remaining notes are on the crystal's structure and ground state.", "r²SCAN puts the magnetic metals Cr, Fe and Co too low in energy beside many of their compounds, so one that has been made can seem unstable, most of all where that element is among its competing phases.", "r²SCAN can give a metal moments that are too large, or that the real one lacks, and can choose the wrong order."], "caution": "Some of these results are doubtful; see the notes after them.", "structure": {"cell": {"a": 6.199, "c": 5.958}, "sites": [["La", "2c", "1/3", "2/3", 0.25], ["Cr", "2a", 0, 0, 0], ["Ge", "6h", 0.8044, 0.6088, 0.25]], "relaxed_in": "r²SCAN", "starting_structure": "a measured one from the Crystallography Open Database"}, "values": {"unscreened_plasma_energy_of_free_electrons_eV": 2.14, "least_unscreened_plasma_energy_over_polarisations_eV": 1.4, "polarisation_of_plasmon_and_onset": "across c", "lowest_plasmon_eV": 15.39, "interband_onset_eV": null, "reflectance_percent": {"450 nm": 53, "550 nm": 56, "633 nm": 54, "650 nm": 54}, "permittivity_at_633_nm": {"ε1": 12, "ε2": 28}, "interband_ε2": {"0.5 eV": 36, "0.75 eV": 26, "1 eV": 21, "1.25 eV": 23, "1.5 eV": 25, "2 eV": 28, "3 eV": 21, "5 eV": 11}, "colour_CIELAB": {"L*": 79, "a*": -2, "b*": 2, "C*": 3}, "sunlight_absorbed_by_an_opaque_piece_percent": 46, "daylight_through_a_10_nm_film_percent": 16, "width_of_hyperbolic_range_eV": 0.0, "absorption_of_a_small_sphere_in_water_um2_per_um3": {"400 to 700 nm": 10, "700 to 1350 nm": 3.4}, "mean_interband_ε2_from_800_to_2500_nm": 25}, "ground_state": {"method": "r²SCAN", "program": "dft", "energy_above_hull_meV_per_atom": 4, "magnetic_order": "antiferromagnetic"}, "notes_on_the_results": {"notes": ["The free electrons' plasma energy is 2.14 eV (2.4 across c and 1.4 along c). The plasmon is given for light polarised across c, where the crystal conducts best. That polarisation's ε₁ first rises through zero at 0.27 eV, but with an ε₂ of 97 that is too damped to count as a plasmon. The lowest zero that is sharp, or has little loss, is the plasmon at 15.39 eV.", "Up to 8 eV, the mean ε₂ of the transitions between bands has a local peak of 28 at 2.0 eV. For light polarised across c, the ε₂ of the transitions between bands is already over 1 at 0.3 eV, the lowest energy that is looked at, so no onset is given. A clear window, in which it stays under 1 just above the plasmon, is looked for only where the plasmon lies under 5 eV.", "At 633 nm, depending on the polarisation, it reflects 56% across c and 51% along c, a contrast of 6 points by the unrounded values.", "The absorption of a small sphere of it in water has no strong, clear peak between 0.5 and 5 eV, but rises to 49 μm² per μm³ by 5 eV. The sphere's plasmon needs ε₁ near −3.5 and a small ε₂.", "From 0.31 eV to 0.62 eV, ε₁ is negative for one polarisation and positive for another, and that is the widest of several such stretches. But to count as hyperbolic it has to be larger in size than ε₂ in both, and no such range is 0.05 eV wide. Within that stretch it comes nearest at 0.44 eV, where ε is −14 + 61i across c and 28 + 24i along c.", "These are the figures of the magnetic order that is given, and can change much with that order. The plasma energy and colour can be far off if the moments are false. Its magnetic order, with its orbitals, has less symmetry than the structure, and so adds to any difference between polarisations. Domains, or warmth, would average that part out. r²SCAN misplaces the f levels of La, so the transitions from or to them are unreliable.", "The remaining notes are on the crystal's structure and ground state.", "In its magnetic order, a distortion shifts atoms by up to 0.01 Å, which is averaged out in the structure that is given."]}, "run_times": {"this_property": ["r²SCAN single point with independent-particle optics (20 atoms, 320 k-points, 182 empty bands, spin-polarised): 2.6 h on 16 vCPUs (AMD EPYC)."]}}